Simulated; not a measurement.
{"material": "amorphous SiO₂/largely crystalline HfO₂ with an oxide layer of 50% Li and 50% Sc", "family": "dipole layers between amorphous silica and largely crystalline hafnia", "design": {"dopant": "Sc", "codopant": "Li", "share": 50}, "added_cations_1e14_per_cm2": {"Li": 3.63, "Sc": 3.63}, "method": "Learned potentials made this structure. NEP89 quenched the two films, and PET-MAD relaxed them, and then, with every mass set to 25 u, melted the middle of the stack at 5000 K, held it at 3200 K for 4.5 ps, cooled it to 1400 K in 9 ps and then to 100 K, and relaxed it. r²SCAN at 500 eV (PAW, Γ point, dipole correction) then relaxed it for up to 12 steps, towards 0.12 eV/Å. Atoms tagged 0 stayed where the potentials put them, and those tagged 2 moved as one body. The undoped stacks' and crystalline oxides' values were calculated beforehand in the DFT code, with the same PAW files. A threshold shift is the vacuum step of a blank, which is the same stack with a layer of HfO₂, less this stack's.", "check_against_measurements": "This method missed its check: for six elements, differences between mean shifts were 0.32 V off, where 0.25 was allowed and predicting no change gives 0.44. That supports a large change's direction, and not its size. The other quantities are unchecked. No measured shift was compared for Li. Measured with Sc alone, in other stacks: −0.05 V for a whole film of its oxide, with fixed charge taken out (Adachi et al., ECS Transactions 11(4), 157, 2007).", "limits": "There is no silicon channel, gate metal or fixed charge, and the layer was put at the interface by hand. The potentials have no explicit long-range electrostatics. PET-MAD's energies favour large dipoles more than r²SCAN's do, so it probably exaggerates differences between layers. The slab's free faces can set its gap. The melt's height is fixed by an assumed volume for each oxide, which the added thickness mostly repeats.", "note": "This is one small glass. Its step scatters from glass to glass by 0.6 to 1.2 V, depending on the layer, so only the mean of many is a prediction. A state's shares are as the DFT code divides it among the atoms, and another division would give other shares.", "zero_of_the_shifts": "The blank only adds HfO₂ to HfO₂, which should shift nothing, yet its vacuum step lies 0.26 ± 0.05 V from that of the stack with no layer, for an unknown cause. So the zero of these shifts is unsure by about that much, and those from the blank were mostly more negative than the measured ones.", "threshold_shift_of_all_cells_V": {"mean": -0.654, "standard_error": 0.082, "cells": 128, "mean_from_the_stack_with_no_layer": -0.389}, "r2SCAN": {"vacuum_step_hafnia_less_silica_eV": -0.675, "slab_gap_eV": 4.146, "highest_filled_state_shares": {"O": 0.96, "Si": 0.0, "Hf": 0.04, "Li": 0.0, "Sc": 0.0}, "lowest_empty_state_shares": {"O": 0.4, "Si": 0.0, "Hf": 0.6, "Li": 0.0, "Sc": 0.0}, "threshold_shift_V": -0.416, "largest_force_left_eV_per_angstrom": 0.113, "dopants": {"Li": {"effective_coordination_number": 3.19, "oxygen_bond_angstrom": 1.956, "share_of_its_oxygens_on_Si": 0.75, "share_of_its_oxygens_on_Hf": 0.33}, "Sc": {"effective_coordination_number": 4.07, "oxygen_bond_angstrom": 2.008, "share_of_its_oxygens_on_Si": 0.53, "share_of_its_oxygens_on_Hf": 0.59}}, "Si_O_Si_bridges": 41, "oxygens_on_one_Si": 14, "O_O_bonds": 0}, "structure_from_the_learned_potentials": {"cell_angstrom": [10.5, 10.5, 28.0], "elements": "O O O Si O O Si Si O O O O O O Si O O Si Si O O O Si O O Si Si Si Si O O O Si Si O O O O O O O O O Si O Si O O O O O O Si Si Si O Si O Si O Si O O Si O Si Si O O O O O O O Hf Hf O O O Hf O O O Hf O Hf Hf O O O O Hf O Hf O O Hf O Hf O Hf O O Hf O Hf O O O O O O Hf O O O O Hf Hf Hf O O O O O Hf O Hf O O O Hf Hf Hf O O Hf O Hf O O O O O O O Li O Li Sc Li O O O O Sc O Sc Sc Li", "tags": "0101010001001100011110011111000000101000011100110011001110000000111100112121111221111222211111112111122221221222211122112221111212112112212211211111111111111111", "positions_angstrom": [[1.491, 1.993, 8.8], [2.35, 4.01, 10.437], [9.067, 2.102, 5.294], [5.869, 9.526, 10.814], [9.126, 8.83, 7.452], [4.742, 4.425, 14.05], [10.117, 4.784, 8.176], [3.852, 3.66, 6.463], [1.049, 8.034, 7.518], [4.844, 8.56, 10.084], [8.272, 7.332, 5.451], [5.706, 0.946, 8.021], [7.707, 1.867, 9.962], [0.418, 10.1, 8.964], [5.2, 6.271, 7.078], [8.322, 10.027, 5.256], [3.523, 3.583, 8.023], [0.902, 0.856, 9.848], [5.563, 5.806, 13.975], [4.78, 7.128, 14.622], [8.482, 6.609, 11.44], [2.605, 4.09, 5.551], [10.39, 8.672, 8.454], [2.154, 0.252, 10.828], [6.208, 6.223, 12.551], [8.743, 1.948, 11.302], [8.308, 1.274, 14.29], [7.392, 7.352, 12.414], [1.323, 4.971, 5.925], [8.034, 4.657, 5.648], [4.728, 7.453, 6.072], [4.507, 6.543, 8.525], [7.152, 0.854, 8.772], [3.943, 8.838, 6.368], [2.484, 7.506, 10.059], [4.949, 4.838, 6.373], [10.012, 5.086, 9.748], [9.481, 3.463, 7.472], [6.614, 1.457, 5.575], [8.233, 0.871, 7.553], [0.058, 4.29, 5.186], [6.894, 10.024, 9.653], [0.468, 3.567, 14.535], [3.75, 7.797, 9.199], [1.112, 4.947, 7.553], [1.286, 8.006, 5.906], [10.17, 1.332, 10.755], [3.846, 1.877, 9.934], [4.82, 10.1, 5.941], [6.773, 6.34, 7.339], [9.01, 3.437, 11.851], [10.028, 7.784, 9.738], [9.26, 3.594, 5.855], [5.319, 1.043, 6.431], [2.753, 3.004, 9.326], [6.853, 10.226, 18.411], [3.531, 1.112, 11.356], [9.29, 6.03, 7.536], [9.034, 8.709, 5.827], [0.013, 8.662, 5.178], [8.076, 6.075, 6.455], [2.578, 8.879, 5.517], [1.52, 6.485, 5.428], [8.101, 0.973, 5.93], [6.76, 8.715, 11.834], [1.105, 6.53, 13.249], [9.866, 6.452, 10.64], [0.638, 6.392, 11.655], [3.565, 8.89, 7.947], [4.25, 2.17, 6.035], [4.855, 0.129, 11.493], [8.254, 1.077, 12.619], [6.774, 5.294, 22.116], [10.448, 5.052, 20.184], [4.061, 5.531, 22.216], [3.486, 9.117, 18.067], [3.237, 1.951, 12.653], [4.945, 2.17, 16.071], [1.974, 5.547, 16.997], [4.178, 1.628, 22.255], [8.086, 0.18, 22.258], [4.088, 0.568, 17.946], [4.626, 5.45, 16.616], [8.824, 5.424, 18.449], [1.291, 1.91, 17.079], [6.843, 7.222, 21.429], [1.279, 3.487, 20.646], [5.14, 7.244, 22.649], [10.359, 3.411, 22.235], [9.806, 7.414, 18.704], [10.199, 6.187, 14.008], [0.842, 3.922, 16.424], [4.979, 9.183, 16.351], [0.605, 0.124, 16.246], [8.168, 1.255, 19.996], [2.656, 7.935, 16.468], [9.436, 9.002, 22.051], [2.159, 6.859, 19.137], [3.36, 2.368, 17.428], [9.973, 5.876, 16.674], [8.609, 9.079, 18.252], [7.902, 7.98, 22.822], [8.189, 6.104, 20.285], [9.052, 5.031, 21.809], [5.569, 1.878, 20.822], [6.059, 3.934, 16.42], [2.592, 2.038, 21.174], [4.772, 5.318, 20.401], [7.183, 2.282, 17.127], [2.207, 4.944, 21.653], [2.856, 10.42, 22.415], [8.361, 8.935, 20.34], [6.264, 3.8, 20.667], [4.866, 3.647, 18.232], [3.224, 9.502, 20.104], [2.789, 3.486, 15.807], [10.135, 6.691, 22.295], [4.051, 8.858, 21.885], [3.654, 5.447, 18.402], [5.789, 7.194, 16.558], [4.509, 3.578, 22.73], [5.37, 10.439, 22.375], [7.897, 3.218, 21.714], [9.842, 3.666, 17.837], [10.304, 8.6, 16.219], [8.72, 2.096, 18.292], [8.104, 2.895, 14.577], [9.263, 1.723, 21.592], [6.772, 5.582, 15.093], [0.084, 0.274, 22.203], [7.717, 3.75, 19.277], [5.989, 0.5, 16.663], [6.706, 0.038, 20.75], [0.929, 7.299, 17.425], [1.488, 9.561, 18.114], [2.755, 7.272, 22.111], [1.565, 0.142, 20.682], [2.289, 10.372, 15.26], [1.171, 6.749, 20.904], [5.676, 8.692, 20.482], [0.24, 1.738, 20.06], [2.386, 3.738, 18.878], [0.713, 8.718, 21.018], [7.646, 8.038, 16.821], [7.065, 5.517, 17.523], [4.662, 7.344, 18.26], [3.19, 5.707, 15.42], [9.743, 0.783, 14.921], [2.18, 5.75, 10.588], [2.879, 3.546, 13.783], [1.859, 8.603, 11.44], [7.123, 0.428, 15.039], [9.489, 0.28, 17.726], [2.249, 5.448, 13.586], [7.987, 7.789, 13.816], [9.033, 7.289, 15.344], [1.79, 8.002, 13.41], [9.314, 4.155, 13.638], [3.184, 8.737, 14.783], [4.024, 0.198, 8.868]]}, "structure_after_r2SCAN": {"cell_angstrom": [10.5, 10.5, 28.0], "elements": "O O O Si O O Si Si O O O O O O Si O O Si Si O O O Si O O Si Si Si Si O O O Si Si O O O O O O O O O Si O Si O O O O O O Si Si Si O Si O Si O Si O O Si O Si Si O O O O O O O Hf Hf O O O Hf O O O Hf O Hf Hf O O O O Hf O Hf O O Hf O Hf O Hf O O Hf O Hf O O O O O O Hf O O O O Hf Hf Hf O O O O O Hf O Hf O O O Hf Hf Hf O O Hf O Hf O O O O O O O Li O Li Sc Li O O O O Sc O Sc Sc Li", "tags": "0101010001001100011110011111000000101000011100110011001110000000111100112121111221111222211111112111122221221222211122112221111212112112212211211111111111111111", "positions_angstrom": [[1.491, 1.993, 8.8], [2.415, 3.929, 10.504], [9.067, 2.102, 5.294], [5.922, 9.471, 10.751], [9.126, 8.83, 7.452], [4.678, 4.149, 13.427], [10.117, 4.784, 8.176], [3.852, 3.66, 6.463], [1.049, 8.034, 7.518], [4.892, 8.485, 10.063], [8.272, 7.332, 5.451], [5.706, 0.946, 8.021], [7.681, 1.85, 9.951], [0.32, 10.132, 8.937], [5.2, 6.271, 7.078], [8.322, 10.027, 5.256], [3.523, 3.583, 8.023], [0.876, 0.852, 9.82], [5.54, 5.478, 13.576], [4.772, 6.724, 14.369], [8.49, 6.601, 11.383], [2.605, 4.09, 5.551], [10.39, 8.672, 8.454], [2.144, 0.147, 10.685], [6.132, 6.123, 12.208], [8.707, 1.911, 11.286], [8.216, 0.992, 14.193], [7.314, 7.249, 12.312], [1.323, 4.971, 5.925], [8.034, 4.657, 5.648], [4.728, 7.453, 6.072], [4.507, 6.543, 8.525], [7.152, 0.854, 8.772], [3.943, 8.838, 6.368], [2.484, 7.477, 10.031], [4.949, 4.838, 6.373], [9.98, 5.024, 9.742], [9.481, 3.463, 7.472], [6.614, 1.457, 5.575], [8.233, 0.871, 7.553], [0.058, 4.29, 5.186], [6.931, 9.975, 9.583], [0.045, 3.379, 14.414], [3.756, 7.79, 9.195], [1.112, 4.947, 7.553], [1.286, 8.006, 5.906], [10.184, 1.399, 10.746], [3.85, 1.812, 9.89], [4.82, 10.1, 5.941], [6.773, 6.34, 7.339], [8.785, 3.403, 11.862], [10.059, 7.751, 9.718], [9.26, 3.594, 5.855], [5.319, 1.043, 6.431], [2.774, 2.966, 9.33], [6.804, 9.742, 18.134], [3.519, 0.958, 11.259], [9.29, 6.03, 7.536], [9.034, 8.709, 5.827], [0.013, 8.662, 5.178], [8.076, 6.075, 6.455], [2.578, 8.879, 5.517], [1.52, 6.485, 5.428], [8.101, 0.973, 5.93], [6.81, 8.687, 11.79], [1.024, 6.352, 13.162], [9.862, 6.408, 10.602], [0.671, 6.32, 11.544], [3.565, 8.89, 7.947], [4.25, 2.17, 6.035], [4.889, 0.064, 11.39], [8.252, 0.928, 12.52], [6.697, 4.856, 21.81], [10.369, 4.607, 19.872], [3.985, 5.093, 21.91], [3.473, 8.708, 17.815], [3.143, 1.642, 12.604], [4.922, 1.755, 15.724], [1.979, 5.178, 16.716], [4.101, 1.19, 21.949], [8.009, -0.259, 21.952], [4.062, 0.165, 17.651], [4.654, 4.952, 16.239], [8.784, 5.025, 18.158], [1.228, 1.564, 16.848], [6.766, 6.783, 21.123], [1.203, 3.049, 20.34], [5.063, 6.806, 22.343], [10.282, 2.973, 21.929], [9.831, 6.992, 18.51], [10.062, 6.042, 13.79], [0.788, 3.584, 16.173], [4.948, 8.744, 16.074], [0.58, -0.202, 16.084], [8.067, 0.835, 19.706], [2.61, 7.57, 16.211], [9.359, 8.563, 21.745], [2.153, 6.458, 18.864], [3.328, 1.954, 17.053], [9.96, 5.542, 16.416], [8.607, 8.658, 18.004], [7.825, 7.541, 22.516], [8.112, 5.666, 19.979], [8.975, 4.592, 21.503], [5.492, 1.439, 20.516], [6.154, 3.415, 16.037], [2.515, 1.599, 20.868], [4.695, 4.88, 20.095], [7.103, 1.777, 16.964], [2.131, 4.505, 21.347], [2.78, 9.982, 22.109], [8.284, 8.496, 20.034], [6.187, 3.361, 20.361], [4.818, 3.187, 17.92], [3.175, 9.09, 19.815], [2.676, 3.065, 15.431], [10.058, 6.252, 21.989], [3.974, 8.42, 21.579], [3.652, 4.968, 18.072], [5.766, 6.721, 16.273], [4.432, 3.14, 22.424], [5.293, 10.0, 22.069], [7.82, 2.78, 21.408], [9.771, 3.292, 17.535], [10.224, 8.294, 16.102], [8.702, 1.7, 18.054], [7.764, 2.57, 14.566], [9.186, 1.285, 21.286], [6.812, 5.058, 14.571], [0.007, -0.165, 21.897], [7.679, 3.355, 18.994], [5.934, 0.073, 16.439], [6.629, -0.4, 20.444], [0.923, 6.899, 17.203], [1.482, 9.231, 17.898], [2.678, 6.833, 21.805], [1.488, -0.297, 20.376], [2.319, 10.069, 15.155], [1.094, 6.31, 20.598], [5.599, 8.254, 20.176], [0.137, 1.324, 19.746], [2.329, 3.328, 18.561], [0.636, 8.279, 20.712], [7.618, 7.531, 16.684], [7.083, 5.012, 17.092], [4.636, 6.873, 17.924], [3.136, 5.575, 15.206], [9.668, 0.562, 14.811], [2.237, 5.698, 10.54], [2.858, 3.379, 13.458], [1.691, 8.409, 11.412], [7.088, -0.005, 14.818], [9.469, -0.112, 17.535], [2.104, 5.247, 13.557], [7.737, 7.53, 13.811], [8.993, 7.03, 15.193], [1.727, 7.814, 13.326], [8.897, 4.074, 13.679], [3.229, 8.475, 14.607], [4.025, 0.15, 8.829]]}, "run_times": ["melt and quench of 2 cells with the learned potential PET-MAD, 64 runs (160 atoms): 2,253 to 5,041 s each on 4 vCPUs (AMD EPYC, Intel Xeon).", "r²SCAN relaxation, 128 runs (160 atoms): 98 to 742 s each on 16 vCPUs (AMD EPYC, Intel Xeon).", "HSE06 single point, 4 runs (160 atoms): 437 to 565 s each on 16 vCPUs (AMD EPYC)."]}